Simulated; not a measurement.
{"formula": "La5Si4", "space_group": "P4_12_12", "property": "plasma frequency and Fermi velocity", "method": {"name": "r²SCAN", "program": "The DFT code and BoltzTraP2 26.3.1", "known_error": "In our tests on 28 metals, its plasma frequencies missed the measured ones by 13% in the median and were mostly too high, most of all in the magnets Fe and FeSn, at 1.7 and 2.6 times the measured."}, "notes": ["BoltzTraP2 interpolated the bands from 369 irreducible k-points. The sums over the Fermi surface are at 300 K, without spin–orbit coupling. The plasma frequency is Drude's, unscreened. All electrons are taken to have one mean free path λ, which isn't calculated. Correlations that make electrons heavier are left out.", "These are the figures of the magnetic order that is given, and can change much with that order."], "caution": "The crystal's structure or ground state is in some doubt; see the notes after the results.", "structure": {"cell": {"a": 8.048, "c": 15.755}, "sites": [["La", "4a", 0.1924, 0.1924, 0], ["La", "8b", 0.011, 0.6206, 0.697], ["La", "8b", 0.0225, 0.1261, 0.6255], ["Si", "8b", 0.0797, 0.2895, 0.809], ["Si", "8b", 0.1705, 0.8042, 0.9565]], "relaxed_in": "r²SCAN", "starting_structure": "a measured one from the Crystallography Open Database"}, "values": {"plasma_frequency_eV": 1.15, "rms_fermi_velocity_1e5_m_per_s": 1.46, "resistivity_times_mean_free_path_1e-16_ohm_m2": 59.0, "lowest_plasma_frequency_eV": 1.12, "highest_plasma_frequency_eV": 1.22, "resistivity_times_mean_free_path_along_best_axis_1e-16_ohm_m2": 54.2, "resistivity_times_mean_free_path_along_worst_axis_1e-16_ohm_m2": 61.7, "spin_polarisation_of_current_percent": 20}, "ground_state": {"method": "r²SCAN", "program": "dft", "energy_above_hull_meV_per_atom": 6, "magnetic_order": "ferromagnetic", "kind_of_order_is_decided_in_this_method": false}, "notes_on_the_results": {"notes": ["The plasma frequency is 1.12 eV in the ab plane and 1.22 along c, with a root mean square of 1.15.", "The resistivity times λ is 61.7 × 10⁻¹⁶ Ω m² in the ab plane and 54.2 along c, with a harmonic mean of 59.0.", "The mean plasma frequency is 0.89 eV for the majority spin and 0.73 eV for the minority spin, which add in squares. In these sums the two spins have 0.44 and 0.24 states per eV and atom, with root-mean-square velocities of 1.41 and 1.54 × 10⁵ m/s. With one relaxation time, the current's spin polarisation is 20%, in favour of the majority spin.", "The remaining notes are on the crystal's structure and ground state.", "The magnetic order is undecided, since the lowest states are too close to rank with confidence. DFT often gives a metal weak moments that the real one lacks, so this one's may not be real."]}, "run_times": {"this_property": ["r²SCAN single point with band energies, 10 runs (36 atoms, 128 k-points, spin-polarised): from 3.8 min (bands at 15 k-points) to 20 min (bands at 320 k-points) on 16 vCPUs, summing to 1.9 h.", "BoltzTraP2, band interpolation and Boltzmann transport, 5 runs (36 atoms): from 3 s (38 bands, 15 irreducible k-points) to 8 s (38 bands, 369 irreducible k-points) on 4 vCPUs, summing to 24 s.", "Together these used 31 vCPU-hours."]}}